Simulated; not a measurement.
{"formula": "Y6In2Al", "space_group": "P-62m", "property": "magnetic moments under pressure", "method": {"name": "r²SCAN, from cells of slightly less and more volume with the shape and atoms relaxed, at 0 K", "program": "dft", "known_error": "In our tests of r²SCAN on three strongly magnetic metals, the net moment's fall with pressure was within 12% of the measured one in two of them, but three times too small in YFe₂, and in 29 crystals whose d ln m/d ln V was 1 or more, another meta-GGA found no magnetic order in half, and typically differed by a factor of two in the rest."}, "notes": ["The remaining notes are on the crystal's structure and ground state.", "r²SCAN can give a metal moments that are too large, or that the real one lacks, and can choose the wrong order."], "structure": {"cell": {"a": 8.633, "c": 4.038}, "sites": [["Y", "3f", 0.259, 0, 0], ["Y", "3g", 0.6033, 0, 0.5], ["In", "2c", "1/3", "2/3", 0], ["Al", "1b", 0, 0, 0.5]], "relaxed_in": "r²SCAN", "starting_structure": "a calculated one from the Alexandria database"}, "values": {"log_moment_slope_with_log_volume": 0.2, "hydrostatic_bulk_modulus_GPa": 54.0}, "ground_state": {"method": "r²SCAN", "program": "dft", "energy_above_hull_meV_per_atom": 8, "magnetic_order": "ferromagnetic"}, "notes_on_the_results": {"notes": ["With 2% less and more volume (steps of 0.02 in ln V), and the shape and atoms relaxed, in the same magnetic order, the pressure changes by +1.12 and −1.04 GPa, which is a bulk modulus of 54.0 GPa. Each 1% of volume changes a by 0.21% and c by 0.57%.", "The integral of the spin density's size, which is 0.57 μB per atom, changes by −0.63% when squeezed and by +0.18% when stretched, so d ln m/d ln V is 0.20. The net moment changes by −0.020 and −0.009 μB per formula unit."]}, "run_times": {"this_property": ["r²SCAN relaxation in a fixed cell, 7 runs (9 atoms, 432 k-points, spin-polarised): from 21 s (1 step) to 36 s (3 steps) on 16 vCPUs, summing to 3.2 min."]}}